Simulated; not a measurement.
{"formula": "NaGdFeH6", "space_group": "F-43m", "property": "magnetic ground state among collinear orders", "method": {"name": "r²SCAN", "program": "dft", "known_error": "On compounds whose moments are Gd's in our tests, it told rightly whether a magnet has a net moment or is an antiferromagnet in 74 of 88, and gave a net moment to 14 of the 68 antiferromagnets. Its competing phases and elements may have used any of our builds. Put on one zero, their energies agreed within 0.13 meV per atom in nine of ten, but about one magnetic run in fifty ended in another state."}, "notes": ["The moments are spins alone, and a site's is that within a sphere whose radius is about 0.4 of its atom's shortest bond.", "The gap in r²SCAN is typically 20 to 30% too narrow, by our tests."], "caution": "Some of these results are doubtful; see the notes after them.", "values": {"magnetic_order": "ferromagnetic", "kind_of_order_is_decided_in_this_method": true, "net_moment_μB_per_formula_unit": 7.0, "magnetisation_T": 1.02, "site_moments_μB": {"Gd": 6.92, "Fe": -0.06}, "list_of_orders": [{"order": "parallel spins", "energy_meV_per_magnetic_atom": 0}, {"order": "spins opposed in 1/4 of the Gd–Gd pairs at 4.84 Å and half at 6.84 Å", "energy_meV_per_magnetic_atom": 1.6}, {"order": "spins opposed in half of the Gd–Gd pairs at 4.84 Å and all at 6.84 Å", "energy_meV_per_magnetic_atom": 3.1}, {"order": "spins opposed in 2/3 of the Gd–Gd pairs at 4.84 Å and 1/3 at 6.84 Å", "energy_meV_per_magnetic_atom": 4.2}]}, "structure": {"cell": {"a": 6.843}, "sites": [["Na", "4a", 0, 0, 0], ["Gd", "4b", 0.5, 0.5, 0.5], ["Fe", "4c", 0.25, 0.25, 0.25], ["H", "24g", 0.0184, 0.25, 0.25]], "relaxed_in": "r²SCAN", "starting_structure": "a calculated one, made by putting other elements into a structure from the Materials Project or the Crystallography Open Database and relaxing it with the learned potential PET-OMat"}, "ground_state": {"method": "r²SCAN", "program": "dft", "energy_above_hull_meV_per_atom": 0}, "notes_on_the_results": {"notes": ["By their coarse meshes of k-points, the list's energies can be several meV off.", "This is the lowest state found from five collinear starts. The list's distances and energies, per Gd, are from rougher runs with fewer k-points, on the structure relaxed from parallel spins. With the full k-points, and relaxed only where that promised a gain, the best other state of short period (spins opposed in half of the pairs at 4.84 Å and all at 6.84 Å) lies 3.1 meV per Gd higher. An order that turns over less often, as with two layers up and two down, or unevenly, as with one spin in four, lies closer to parallel spins, at +1.6 meV per Gd with the full k-points, but isn't counted as the best other state. The list leaves out further states, from +4.2 up."]}}